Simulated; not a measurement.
{"series": "on several surfaces: Ge(OEt)₄ binds at X–H and loses OEt as EtOH", "what_changes": "the surface", "about": "These values are gathered from the members' own records, and the series may have further members that aren't given here. A pair of members is compared in the methods that have both. The methods disagree on it if two put it in opposite orders, each by more than any stated margin, and it's otherwise too close to tell if one is within that margin. Signs are counted likewise. A percentage is null where the mean size is within the margin. Agreement between methods doesn't show that they're right.", "quantities": [{"quantity": "the barrier from the lowest earlier minimum on the surface to the saddle, in eV", "methods_and_checks": [{"for": ["Si(100)-(2×1), with one H on each dimer atom"], "about": "Plane-wave PAW DFT on slabs in VASP 6.6.1, with no zero-point terms. A learned potential proposed the structures, r²SCAN+rVV10 converged them, and any other method is a single point on those. This sort of step hasn't been checked against measurements. Where 17 of our saddles' energies from the gas were set against experiments, mostly for small molecules on silicon and metals, r²SCAN+rVV10 was off by 0.38 eV on average (70% of their mean size), and too low in 16. On the same structures the error was 0.30 eV (55%) in rev-vdW-DF2, 0.28 eV (51%) in RPBE. These checks, and any counts of repeated searches, are from calculations in our DFT code, another code. On our DFT code's structures for 81 cases, VASP's barriers and energies differed from that code's by a mean 0.016 eV in r²SCAN+rVV10 (1.4% of their mean size), by 0.009 eV or less in HSE06-D3(BJ) and RPBE (under 1%), and by 0.031 eV in rev-vdW-DF2 (3%). In the 38 quickest of 64 cases that were repeated whole, r²SCAN+rVV10's values differed by a median 0.013 eV (1%). But three of those searches ended with another path or site, and had values up to fourfold, or 1.5 eV, apart. RPBE has no dispersion term, so can put a state that dispersion binds, as it does a large adsorbed molecule, far too high. The methods' agreement is therefore also counted without it. A value “on a cluster” is a hybrid's on the slab, corrected to the named method on a cluster that is cut from it, and so isn't independent of that hybrid's."}, {"for": ["hydroxylated α-Al₂O₃(0001), with 15.3 bridging OH per nm²"], "about": "Plane-wave PAW DFT on slabs in VASP 6.6.1, with no zero-point terms. A learned potential proposed the structures, r²SCAN+rVV10 converged them, and any other method is a single point on those. This sort of step missed our check against measurements. Against 4 measured apparent activation energies, of silanes with silica's OH and of water with Al–CH₃, with zero-point terms added, r²SCAN+rVV10 was off by 0.27 eV on average (31% of their mean size), and too low in 2. On the same structures the error was 0.26 eV (30%) in HSE06-D3(BJ), 0.28 eV (33%) in rev-vdW-DF2, 0.48 eV (56%) in RPBE. Of 5 differences over 0.3 eV between those cases, r²SCAN+rVV10 had the right sign in 3, and was off by 0.45 eV (55%) on average. One reference was measured in supercritical CO₂, and one is our slope through two measured rates. No barrier of a metal precursor, or on a nitride, was checked. As a rough test of energies, one molecule's ligand exchanges in r²SCAN+rVV10 released this share of a whole cycle's measured heat, which includes the film's condensation: 72% for Al₂O₃. These checks, and any counts of repeated searches, are from calculations in our DFT code, another code. On our DFT code's structures for 81 cases, VASP's barriers and energies differed from that code's by a mean 0.016 eV in r²SCAN+rVV10 (1.4% of their mean size), by 0.009 eV or less in HSE06-D3(BJ) and RPBE (under 1%), and by 0.031 eV in rev-vdW-DF2 (3%). In the 38 quickest of 64 cases that were repeated whole, r²SCAN+rVV10's values differed by a median 0.013 eV (1%). But three of those searches ended with another path or site, and had values up to fourfold, or 1.5 eV, apart. RPBE has no dispersion term, so can put a state that dispersion binds, as it does a large adsorbed molecule, far too high. The methods' agreement is therefore also counted without it."}, {"for": ["α-cristobalite SiO₂(101) with 4.9 single silanols per nm²", "β-Si₃N₄(0001) with 6.0 NH₂ and 6.0 NH per nm²"], "about": "Plane-wave PAW DFT on slabs in VASP 6.6.1, with no zero-point terms. A learned potential proposed the structures, r²SCAN+rVV10 converged them, and any other method is a single point on those. This sort of step missed our check against measurements. Against 4 measured apparent activation energies, of silanes with silica's OH and of water with Al–CH₃, with zero-point terms added, r²SCAN+rVV10 was off by 0.27 eV on average (31% of their mean size), and too low in 2. On the same structures the error was 0.26 eV (30%) in HSE06-D3(BJ), 0.28 eV (33%) in rev-vdW-DF2, 0.48 eV (56%) in RPBE. Of 5 differences over 0.3 eV between those cases, r²SCAN+rVV10 had the right sign in 3, and was off by 0.45 eV (55%) on average. One reference was measured in supercritical CO₂, and one is our slope through two measured rates. No barrier of a metal precursor, or on a nitride, was checked. As a rough test of energies, one molecule's ligand exchanges in r²SCAN+rVV10 released this share of a whole cycle's measured heat, which includes the film's condensation: 72% for Al₂O₃. These checks, and any counts of repeated searches, are from calculations in our DFT code, another code. On our DFT code's structures for 81 cases, VASP's barriers and energies differed from that code's by a mean 0.016 eV in r²SCAN+rVV10 (1.4% of their mean size), by 0.009 eV or less in HSE06-D3(BJ) and RPBE (under 1%), and by 0.031 eV in rev-vdW-DF2 (3%). In the 38 quickest of 64 cases that were repeated whole, r²SCAN+rVV10's values differed by a median 0.013 eV (1%). But three of those searches ended with another path or site, and had values up to fourfold, or 1.5 eV, apart. RPBE has no dispersion term, so can put a state that dispersion binds, as it does a large adsorbed molecule, far too high. The methods' agreement is therefore also counted without it. A value “on a cluster” is a hybrid's on the slab, corrected to the named method on a cluster that is cut from it, and so isn't independent of that hybrid's."}], "members": [{"member": "Si(100)-(2×1), with one H on each dimer atom", "note": "Its own record lists a doubt.", "r²SCAN+rVV10": 1.45, "HSE06-D3(BJ)": 1.42, "rev-vdW-DF2": 1.33, "RPBE": 1.59, "ωB97M-V on a cluster": 1.66}, {"member": "hydroxylated α-Al₂O₃(0001), with 15.3 bridging OH per nm²", "r²SCAN+rVV10": 0.35, "HSE06-D3(BJ)": 0.39, "rev-vdW-DF2": 0.28, "RPBE": 0.38}, {"member": "α-cristobalite SiO₂(101) with 4.9 single silanols per nm²", "r²SCAN+rVV10": 0.79, "HSE06-D3(BJ)": 0.99, "rev-vdW-DF2": 0.8, "RPBE": 1.28, "ωB97M-V on a cluster": 0.99}, {"member": "β-Si₃N₄(0001) with 6.0 NH₂ and 6.0 NH per nm²", "r²SCAN+rVV10": 0.6, "HSE06-D3(BJ)": 0.58, "rev-vdW-DF2": 0.52, "RPBE": 0.36, "ωB97M-V on a cluster": 0.69}], "agreement": {"margin": 0.03, "all methods but RPBE and ωB97M-V on a cluster": {"on_each_member's_sign": {"agree": 4, "disagree": 0}, "on_each_pair's_order": {"agree": 6, "disagree": 0}}, "all methods": {"on_each_member's_sign": {"agree": 4, "disagree": 0}, "on_each_pair's_order": {"agree": 5, "disagree": 0, "too_close_to_tell": 1}}, "HSE06-D3(BJ) against r²SCAN+rVV10": {"on_each_member's_sign": {"agree": 4, "disagree": 0}, "on_each_pair's_order": {"agree": 6, "disagree": 0}, "mean_difference": 0.0475, "mean_absolute_difference_as_percent_of_the_mean_size": 9.1, "mean_absolute_difference_in_changes_between_members_as_percent_of_their_mean_size": 21.5}, "rev-vdW-DF2 against r²SCAN+rVV10": {"on_each_member's_sign": {"agree": 4, "disagree": 0}, "on_each_pair's_order": {"agree": 6, "disagree": 0}, "mean_difference": -0.065, "mean_absolute_difference_as_percent_of_the_mean_size": 8.8, "mean_absolute_difference_in_changes_between_members_as_percent_of_their_mean_size": 11.5}, "RPBE against r²SCAN+rVV10": {"on_each_member's_sign": {"agree": 4, "disagree": 0}, "on_each_pair's_order": {"agree": 5, "disagree": 0, "too_close_to_tell": 1}, "mean_difference": 0.105, "mean_absolute_difference_as_percent_of_the_mean_size": 28.2, "mean_absolute_difference_in_changes_between_members_as_percent_of_their_mean_size": 65.9}, "ωB97M-V on a cluster against r²SCAN+rVV10": {"on_each_member's_sign": {"agree": 3, "disagree": 0}, "on_each_pair's_order": {"agree": 3, "disagree": 0}, "mean_difference": 0.167, "mean_absolute_difference_as_percent_of_the_mean_size": 17.6, "mean_absolute_difference_in_changes_between_members_as_percent_of_their_mean_size": 14.1}}}, {"quantity": "the largest rise on the whole way from the reactants to the products, any desorption included, in eV", "methods_and_checks": [{"for": ["Si(100)-(2×1), with one H on each dimer atom"], "about": "Plane-wave PAW DFT on slabs in VASP 6.6.1, with no zero-point terms. A learned potential proposed the structures, r²SCAN+rVV10 converged them, and any other method is a single point on those. This sort of step hasn't been checked against measurements. Where 17 of our saddles' energies from the gas were set against experiments, mostly for small molecules on silicon and metals, r²SCAN+rVV10 was off by 0.38 eV on average (70% of their mean size), and too low in 16. On the same structures the error was 0.30 eV (55%) in rev-vdW-DF2, 0.28 eV (51%) in RPBE. These checks, and any counts of repeated searches, are from calculations in our DFT code, another code. On our DFT code's structures for 81 cases, VASP's barriers and energies differed from that code's by a mean 0.016 eV in r²SCAN+rVV10 (1.4% of their mean size), by 0.009 eV or less in HSE06-D3(BJ) and RPBE (under 1%), and by 0.031 eV in rev-vdW-DF2 (3%). In the 38 quickest of 64 cases that were repeated whole, r²SCAN+rVV10's values differed by a median 0.013 eV (1%). But three of those searches ended with another path or site, and had values up to fourfold, or 1.5 eV, apart. RPBE has no dispersion term, so can put a state that dispersion binds, as it does a large adsorbed molecule, far too high. The methods' agreement is therefore also counted without it. A value “on a cluster” is a hybrid's on the slab, corrected to the named method on a cluster that is cut from it, and so isn't independent of that hybrid's."}, {"for": ["hydroxylated α-Al₂O₃(0001), with 15.3 bridging OH per nm²"], "about": "Plane-wave PAW DFT on slabs in VASP 6.6.1, with no zero-point terms. A learned potential proposed the structures, r²SCAN+rVV10 converged them, and any other method is a single point on those. This sort of step missed our check against measurements. Against 4 measured apparent activation energies, of silanes with silica's OH and of water with Al–CH₃, with zero-point terms added, r²SCAN+rVV10 was off by 0.27 eV on average (31% of their mean size), and too low in 2. On the same structures the error was 0.26 eV (30%) in HSE06-D3(BJ), 0.28 eV (33%) in rev-vdW-DF2, 0.48 eV (56%) in RPBE. Of 5 differences over 0.3 eV between those cases, r²SCAN+rVV10 had the right sign in 3, and was off by 0.45 eV (55%) on average. One reference was measured in supercritical CO₂, and one is our slope through two measured rates. No barrier of a metal precursor, or on a nitride, was checked. As a rough test of energies, one molecule's ligand exchanges in r²SCAN+rVV10 released this share of a whole cycle's measured heat, which includes the film's condensation: 72% for Al₂O₃. These checks, and any counts of repeated searches, are from calculations in our DFT code, another code. On our DFT code's structures for 81 cases, VASP's barriers and energies differed from that code's by a mean 0.016 eV in r²SCAN+rVV10 (1.4% of their mean size), by 0.009 eV or less in HSE06-D3(BJ) and RPBE (under 1%), and by 0.031 eV in rev-vdW-DF2 (3%). In the 38 quickest of 64 cases that were repeated whole, r²SCAN+rVV10's values differed by a median 0.013 eV (1%). But three of those searches ended with another path or site, and had values up to fourfold, or 1.5 eV, apart. RPBE has no dispersion term, so can put a state that dispersion binds, as it does a large adsorbed molecule, far too high. The methods' agreement is therefore also counted without it."}, {"for": ["α-cristobalite SiO₂(101) with 4.9 single silanols per nm²", "β-Si₃N₄(0001) with 6.0 NH₂ and 6.0 NH per nm²"], "about": "Plane-wave PAW DFT on slabs in VASP 6.6.1, with no zero-point terms. A learned potential proposed the structures, r²SCAN+rVV10 converged them, and any other method is a single point on those. This sort of step missed our check against measurements. Against 4 measured apparent activation energies, of silanes with silica's OH and of water with Al–CH₃, with zero-point terms added, r²SCAN+rVV10 was off by 0.27 eV on average (31% of their mean size), and too low in 2. On the same structures the error was 0.26 eV (30%) in HSE06-D3(BJ), 0.28 eV (33%) in rev-vdW-DF2, 0.48 eV (56%) in RPBE. Of 5 differences over 0.3 eV between those cases, r²SCAN+rVV10 had the right sign in 3, and was off by 0.45 eV (55%) on average. One reference was measured in supercritical CO₂, and one is our slope through two measured rates. No barrier of a metal precursor, or on a nitride, was checked. As a rough test of energies, one molecule's ligand exchanges in r²SCAN+rVV10 released this share of a whole cycle's measured heat, which includes the film's condensation: 72% for Al₂O₃. These checks, and any counts of repeated searches, are from calculations in our DFT code, another code. On our DFT code's structures for 81 cases, VASP's barriers and energies differed from that code's by a mean 0.016 eV in r²SCAN+rVV10 (1.4% of their mean size), by 0.009 eV or less in HSE06-D3(BJ) and RPBE (under 1%), and by 0.031 eV in rev-vdW-DF2 (3%). In the 38 quickest of 64 cases that were repeated whole, r²SCAN+rVV10's values differed by a median 0.013 eV (1%). But three of those searches ended with another path or site, and had values up to fourfold, or 1.5 eV, apart. RPBE has no dispersion term, so can put a state that dispersion binds, as it does a large adsorbed molecule, far too high. The methods' agreement is therefore also counted without it. A value “on a cluster” is a hybrid's on the slab, corrected to the named method on a cluster that is cut from it, and so isn't independent of that hybrid's."}], "members": [{"member": "Si(100)-(2×1), with one H on each dimer atom", "note": "Its own record lists a doubt.", "r²SCAN+rVV10": 1.45, "HSE06-D3(BJ)": 1.42, "rev-vdW-DF2": 1.33, "RPBE": 2.05, "ωB97M-V on a cluster": 1.66}, {"member": "hydroxylated α-Al₂O₃(0001), with 15.3 bridging OH per nm²", "r²SCAN+rVV10": 0.87, "HSE06-D3(BJ)": 0.82, "rev-vdW-DF2": 0.8, "RPBE": 1.39}, {"member": "α-cristobalite SiO₂(101) with 4.9 single silanols per nm²", "r²SCAN+rVV10": 0.79, "HSE06-D3(BJ)": 0.99, "rev-vdW-DF2": 0.8, "RPBE": 1.28, "ωB97M-V on a cluster": 0.99}, {"member": "β-Si₃N₄(0001) with 6.0 NH₂ and 6.0 NH per nm²", "r²SCAN+rVV10": 0.6, "HSE06-D3(BJ)": 0.58, "rev-vdW-DF2": 0.52, "RPBE": 1.5, "ωB97M-V on a cluster": 0.69}], "agreement": {"margin": 0.03, "all methods but RPBE and ωB97M-V on a cluster": {"on_each_member's_sign": {"agree": 4, "disagree": 0}, "on_each_pair's_order": {"agree": 5, "disagree": 1}}, "all methods": {"on_each_member's_sign": {"agree": 4, "disagree": 0}, "on_each_pair's_order": {"agree": 3, "disagree": 3}}, "HSE06-D3(BJ) against r²SCAN+rVV10": {"on_each_member's_sign": {"agree": 4, "disagree": 0}, "on_each_pair's_order": {"agree": 5, "disagree": 1}, "mean_difference": 0.025, "mean_absolute_difference_as_percent_of_the_mean_size": 8.1, "mean_absolute_difference_in_changes_between_members_as_percent_of_their_mean_size": 28.9}, "rev-vdW-DF2 against r²SCAN+rVV10": {"on_each_member's_sign": {"agree": 4, "disagree": 0}, "on_each_pair's_order": {"agree": 5, "disagree": 0, "too_close_to_tell": 1}, "mean_difference": -0.065, "mean_absolute_difference_as_percent_of_the_mean_size": 7.5, "mean_absolute_difference_in_changes_between_members_as_percent_of_their_mean_size": 15.2}, "RPBE against r²SCAN+rVV10": {"on_each_member's_sign": {"agree": 4, "disagree": 0}, "on_each_pair's_order": {"agree": 4, "disagree": 2}, "mean_difference": 0.627, "mean_absolute_difference_as_percent_of_the_mean_size": 67.7, "mean_absolute_difference_in_changes_between_members_as_percent_of_their_mean_size": 49.8}, "ωB97M-V on a cluster against r²SCAN+rVV10": {"on_each_member's_sign": {"agree": 3, "disagree": 0}, "on_each_pair's_order": {"agree": 3, "disagree": 0}, "mean_difference": 0.167, "mean_absolute_difference_as_percent_of_the_mean_size": 17.6, "mean_absolute_difference_in_changes_between_members_as_percent_of_their_mean_size": 14.1}}}, {"quantity": "the saddle's energy from the gas, in eV", "methods_and_checks": [{"for": ["Si(100)-(2×1), with one H on each dimer atom"], "about": "Plane-wave PAW DFT on slabs in VASP 6.6.1, with no zero-point terms. A learned potential proposed the structures, r²SCAN+rVV10 converged them, and any other method is a single point on those. This sort of step hasn't been checked against measurements. Where 17 of our saddles' energies from the gas were set against experiments, mostly for small molecules on silicon and metals, r²SCAN+rVV10 was off by 0.38 eV on average (70% of their mean size), and too low in 16. On the same structures the error was 0.30 eV (55%) in rev-vdW-DF2, 0.28 eV (51%) in RPBE. These checks, and any counts of repeated searches, are from calculations in our DFT code, another code. On our DFT code's structures for 81 cases, VASP's barriers and energies differed from that code's by a mean 0.016 eV in r²SCAN+rVV10 (1.4% of their mean size), by 0.009 eV or less in HSE06-D3(BJ) and RPBE (under 1%), and by 0.031 eV in rev-vdW-DF2 (3%). In the 38 quickest of 64 cases that were repeated whole, r²SCAN+rVV10's values differed by a median 0.013 eV (1%). But three of those searches ended with another path or site, and had values up to fourfold, or 1.5 eV, apart. RPBE has no dispersion term, so can put a state that dispersion binds, as it does a large adsorbed molecule, far too high. The methods' agreement is therefore also counted without it. A value “on a cluster” is a hybrid's on the slab, corrected to the named method on a cluster that is cut from it, and so isn't independent of that hybrid's."}, {"for": ["hydroxylated α-Al₂O₃(0001), with 15.3 bridging OH per nm²"], "about": "Plane-wave PAW DFT on slabs in VASP 6.6.1, with no zero-point terms. A learned potential proposed the structures, r²SCAN+rVV10 converged them, and any other method is a single point on those. This sort of step missed our check against measurements. Against 4 measured apparent activation energies, of silanes with silica's OH and of water with Al–CH₃, with zero-point terms added, r²SCAN+rVV10 was off by 0.27 eV on average (31% of their mean size), and too low in 2. On the same structures the error was 0.26 eV (30%) in HSE06-D3(BJ), 0.28 eV (33%) in rev-vdW-DF2, 0.48 eV (56%) in RPBE. Of 5 differences over 0.3 eV between those cases, r²SCAN+rVV10 had the right sign in 3, and was off by 0.45 eV (55%) on average. One reference was measured in supercritical CO₂, and one is our slope through two measured rates. No barrier of a metal precursor, or on a nitride, was checked. As a rough test of energies, one molecule's ligand exchanges in r²SCAN+rVV10 released this share of a whole cycle's measured heat, which includes the film's condensation: 72% for Al₂O₃. These checks, and any counts of repeated searches, are from calculations in our DFT code, another code. On our DFT code's structures for 81 cases, VASP's barriers and energies differed from that code's by a mean 0.016 eV in r²SCAN+rVV10 (1.4% of their mean size), by 0.009 eV or less in HSE06-D3(BJ) and RPBE (under 1%), and by 0.031 eV in rev-vdW-DF2 (3%). In the 38 quickest of 64 cases that were repeated whole, r²SCAN+rVV10's values differed by a median 0.013 eV (1%). But three of those searches ended with another path or site, and had values up to fourfold, or 1.5 eV, apart. RPBE has no dispersion term, so can put a state that dispersion binds, as it does a large adsorbed molecule, far too high. The methods' agreement is therefore also counted without it."}, {"for": ["α-cristobalite SiO₂(101) with 4.9 single silanols per nm²", "β-Si₃N₄(0001) with 6.0 NH₂ and 6.0 NH per nm²"], "about": "Plane-wave PAW DFT on slabs in VASP 6.6.1, with no zero-point terms. A learned potential proposed the structures, r²SCAN+rVV10 converged them, and any other method is a single point on those. This sort of step missed our check against measurements. Against 4 measured apparent activation energies, of silanes with silica's OH and of water with Al–CH₃, with zero-point terms added, r²SCAN+rVV10 was off by 0.27 eV on average (31% of their mean size), and too low in 2. On the same structures the error was 0.26 eV (30%) in HSE06-D3(BJ), 0.28 eV (33%) in rev-vdW-DF2, 0.48 eV (56%) in RPBE. Of 5 differences over 0.3 eV between those cases, r²SCAN+rVV10 had the right sign in 3, and was off by 0.45 eV (55%) on average. One reference was measured in supercritical CO₂, and one is our slope through two measured rates. No barrier of a metal precursor, or on a nitride, was checked. As a rough test of energies, one molecule's ligand exchanges in r²SCAN+rVV10 released this share of a whole cycle's measured heat, which includes the film's condensation: 72% for Al₂O₃. These checks, and any counts of repeated searches, are from calculations in our DFT code, another code. On our DFT code's structures for 81 cases, VASP's barriers and energies differed from that code's by a mean 0.016 eV in r²SCAN+rVV10 (1.4% of their mean size), by 0.009 eV or less in HSE06-D3(BJ) and RPBE (under 1%), and by 0.031 eV in rev-vdW-DF2 (3%). In the 38 quickest of 64 cases that were repeated whole, r²SCAN+rVV10's values differed by a median 0.013 eV (1%). But three of those searches ended with another path or site, and had values up to fourfold, or 1.5 eV, apart. RPBE has no dispersion term, so can put a state that dispersion binds, as it does a large adsorbed molecule, far too high. The methods' agreement is therefore also counted without it. A value “on a cluster” is a hybrid's on the slab, corrected to the named method on a cluster that is cut from it, and so isn't independent of that hybrid's."}], "members": [{"member": "Si(100)-(2×1), with one H on each dimer atom", "note": "Its own record lists a doubt.", "r²SCAN+rVV10": 0.85, "HSE06-D3(BJ)": 0.72, "rev-vdW-DF2": 0.73, "RPBE": 2.05, "ωB97M-V on a cluster": 0.98}, {"member": "hydroxylated α-Al₂O₃(0001), with 15.3 bridging OH per nm²", "r²SCAN+rVV10": -0.96, "HSE06-D3(BJ)": -0.9, "rev-vdW-DF2": -0.89, "RPBE": 1.39}, {"member": "α-cristobalite SiO₂(101) with 4.9 single silanols per nm²", "r²SCAN+rVV10": -0.58, "HSE06-D3(BJ)": -0.42, "rev-vdW-DF2": -0.45, "RPBE": 1.25, "ωB97M-V on a cluster": -0.39}, {"member": "β-Si₃N₄(0001) with 6.0 NH₂ and 6.0 NH per nm²", "r²SCAN+rVV10": -0.39, "HSE06-D3(BJ)": -0.31, "rev-vdW-DF2": -0.27, "RPBE": 1.5, "ωB97M-V on a cluster": -0.21}], "agreement": {"margin": 0.03, "all methods but RPBE and ωB97M-V on a cluster": {"on_each_member's_sign": {"agree": 4, "disagree": 0}, "on_each_pair's_order": {"agree": 6, "disagree": 0}}, "all methods": {"on_each_member's_sign": {"agree": 1, "disagree": 3}, "on_each_pair's_order": {"agree": 5, "disagree": 1}}, "HSE06-D3(BJ) against r²SCAN+rVV10": {"on_each_member's_sign": {"agree": 4, "disagree": 0}, "on_each_pair's_order": {"agree": 6, "disagree": 0}, "mean_difference": 0.0425, "mean_absolute_difference_as_percent_of_the_mean_size": 15.5, "mean_absolute_difference_in_changes_between_members_as_percent_of_their_mean_size": 15.8}, "rev-vdW-DF2 against r²SCAN+rVV10": {"on_each_member's_sign": {"agree": 4, "disagree": 0}, "on_each_pair's_order": {"agree": 6, "disagree": 0}, "mean_difference": 0.05, "mean_absolute_difference_as_percent_of_the_mean_size": 15.8, "mean_absolute_difference_in_changes_between_members_as_percent_of_their_mean_size": 14.2}, "RPBE against r²SCAN+rVV10": {"on_each_member's_sign": {"agree": 1, "disagree": 3}, "on_each_pair's_order": {"agree": 5, "disagree": 1}, "mean_difference": 1.82, "mean_absolute_difference_as_percent_of_the_mean_size": 261.5, "mean_absolute_difference_in_changes_between_members_as_percent_of_their_mean_size": 62.5}, "ωB97M-V on a cluster against r²SCAN+rVV10": {"on_each_member's_sign": {"agree": 3, "disagree": 0}, "on_each_pair's_order": {"agree": 3, "disagree": 0}, "mean_difference": 0.167, "mean_absolute_difference_as_percent_of_the_mean_size": 27.5, "mean_absolute_difference_in_changes_between_members_as_percent_of_their_mean_size": 4.2}}}, {"quantity": "the adsorption energy, in eV", "methods_and_checks": [{"for": ["Si(100)-(2×1), with one H on each dimer atom"], "about": "Plane-wave PAW DFT on slabs in VASP 6.6.1, with no zero-point terms. A learned potential proposed the structures, r²SCAN+rVV10 converged them, and any other method is a single point on those. This sort of step hasn't been checked against measurements. Where 17 of our saddles' energies from the gas were set against experiments, mostly for small molecules on silicon and metals, r²SCAN+rVV10 was off by 0.38 eV on average (70% of their mean size), and too low in 16. On the same structures the error was 0.30 eV (55%) in rev-vdW-DF2, 0.28 eV (51%) in RPBE. These checks, and any counts of repeated searches, are from calculations in our DFT code, another code. On our DFT code's structures for 81 cases, VASP's barriers and energies differed from that code's by a mean 0.016 eV in r²SCAN+rVV10 (1.4% of their mean size), by 0.009 eV or less in HSE06-D3(BJ) and RPBE (under 1%), and by 0.031 eV in rev-vdW-DF2 (3%). In the 38 quickest of 64 cases that were repeated whole, r²SCAN+rVV10's values differed by a median 0.013 eV (1%). But three of those searches ended with another path or site, and had values up to fourfold, or 1.5 eV, apart. RPBE has no dispersion term, so can put a state that dispersion binds, as it does a large adsorbed molecule, far too high. The methods' agreement is therefore also counted without it. A value “on a cluster” is a hybrid's on the slab, corrected to the named method on a cluster that is cut from it, and so isn't independent of that hybrid's."}, {"for": ["hydroxylated α-Al₂O₃(0001), with 15.3 bridging OH per nm²"], "about": "Plane-wave PAW DFT on slabs in VASP 6.6.1, with no zero-point terms. A learned potential proposed the structures, r²SCAN+rVV10 converged them, and any other method is a single point on those. This sort of step missed our check against measurements. Against 4 measured apparent activation energies, of silanes with silica's OH and of water with Al–CH₃, with zero-point terms added, r²SCAN+rVV10 was off by 0.27 eV on average (31% of their mean size), and too low in 2. On the same structures the error was 0.26 eV (30%) in HSE06-D3(BJ), 0.28 eV (33%) in rev-vdW-DF2, 0.48 eV (56%) in RPBE. Of 5 differences over 0.3 eV between those cases, r²SCAN+rVV10 had the right sign in 3, and was off by 0.45 eV (55%) on average. One reference was measured in supercritical CO₂, and one is our slope through two measured rates. No barrier of a metal precursor, or on a nitride, was checked. As a rough test of energies, one molecule's ligand exchanges in r²SCAN+rVV10 released this share of a whole cycle's measured heat, which includes the film's condensation: 72% for Al₂O₃. These checks, and any counts of repeated searches, are from calculations in our DFT code, another code. On our DFT code's structures for 81 cases, VASP's barriers and energies differed from that code's by a mean 0.016 eV in r²SCAN+rVV10 (1.4% of their mean size), by 0.009 eV or less in HSE06-D3(BJ) and RPBE (under 1%), and by 0.031 eV in rev-vdW-DF2 (3%). In the 38 quickest of 64 cases that were repeated whole, r²SCAN+rVV10's values differed by a median 0.013 eV (1%). But three of those searches ended with another path or site, and had values up to fourfold, or 1.5 eV, apart. RPBE has no dispersion term, so can put a state that dispersion binds, as it does a large adsorbed molecule, far too high. The methods' agreement is therefore also counted without it."}, {"for": ["α-cristobalite SiO₂(101) with 4.9 single silanols per nm²", "β-Si₃N₄(0001) with 6.0 NH₂ and 6.0 NH per nm²"], "about": "Plane-wave PAW DFT on slabs in VASP 6.6.1, with no zero-point terms. A learned potential proposed the structures, r²SCAN+rVV10 converged them, and any other method is a single point on those. This sort of step missed our check against measurements. Against 4 measured apparent activation energies, of silanes with silica's OH and of water with Al–CH₃, with zero-point terms added, r²SCAN+rVV10 was off by 0.27 eV on average (31% of their mean size), and too low in 2. On the same structures the error was 0.26 eV (30%) in HSE06-D3(BJ), 0.28 eV (33%) in rev-vdW-DF2, 0.48 eV (56%) in RPBE. Of 5 differences over 0.3 eV between those cases, r²SCAN+rVV10 had the right sign in 3, and was off by 0.45 eV (55%) on average. One reference was measured in supercritical CO₂, and one is our slope through two measured rates. No barrier of a metal precursor, or on a nitride, was checked. As a rough test of energies, one molecule's ligand exchanges in r²SCAN+rVV10 released this share of a whole cycle's measured heat, which includes the film's condensation: 72% for Al₂O₃. These checks, and any counts of repeated searches, are from calculations in our DFT code, another code. On our DFT code's structures for 81 cases, VASP's barriers and energies differed from that code's by a mean 0.016 eV in r²SCAN+rVV10 (1.4% of their mean size), by 0.009 eV or less in HSE06-D3(BJ) and RPBE (under 1%), and by 0.031 eV in rev-vdW-DF2 (3%). In the 38 quickest of 64 cases that were repeated whole, r²SCAN+rVV10's values differed by a median 0.013 eV (1%). But three of those searches ended with another path or site, and had values up to fourfold, or 1.5 eV, apart. RPBE has no dispersion term, so can put a state that dispersion binds, as it does a large adsorbed molecule, far too high. The methods' agreement is therefore also counted without it. A value “on a cluster” is a hybrid's on the slab, corrected to the named method on a cluster that is cut from it, and so isn't independent of that hybrid's."}], "members": [{"member": "Si(100)-(2×1), with one H on each dimer atom", "note": "Its own record lists a doubt.", "r²SCAN+rVV10": -0.6, "HSE06-D3(BJ)": -0.7, "rev-vdW-DF2": -0.6, "RPBE": 0.46, "ωB97M-V on a cluster": -0.68}, {"member": "hydroxylated α-Al₂O₃(0001), with 15.3 bridging OH per nm²", "r²SCAN+rVV10": -1.31, "HSE06-D3(BJ)": -1.29, "rev-vdW-DF2": -1.17, "RPBE": 1.01}, {"member": "α-cristobalite SiO₂(101) with 4.9 single silanols per nm²", "r²SCAN+rVV10": -1.37, "HSE06-D3(BJ)": -1.41, "rev-vdW-DF2": -1.25, "RPBE": -0.03, "ωB97M-V on a cluster": -1.38}, {"member": "β-Si₃N₄(0001) with 6.0 NH₂ and 6.0 NH per nm²", "r²SCAN+rVV10": -1.0, "HSE06-D3(BJ)": -0.89, "rev-vdW-DF2": -0.79, "RPBE": 1.14, "ωB97M-V on a cluster": -0.9}], "agreement": {"margin": 0.03, "all methods but RPBE and ωB97M-V on a cluster": {"on_each_member's_sign": {"agree": 4, "disagree": 0}, "on_each_pair's_order": {"agree": 6, "disagree": 0}}, "all methods": {"on_each_member's_sign": {"agree": 0, "disagree": 3, "too_close_to_tell": 1}, "on_each_pair's_order": {"agree": 4, "disagree": 2}}, "HSE06-D3(BJ) against r²SCAN+rVV10": {"on_each_member's_sign": {"agree": 4, "disagree": 0}, "on_each_pair's_order": {"agree": 6, "disagree": 0}, "mean_difference": -0.0025, "mean_absolute_difference_as_percent_of_the_mean_size": 6.3, "mean_absolute_difference_in_changes_between_members_as_percent_of_their_mean_size": 26.3}, "rev-vdW-DF2 against r²SCAN+rVV10": {"on_each_member's_sign": {"agree": 4, "disagree": 0}, "on_each_pair's_order": {"agree": 6, "disagree": 0}, "mean_difference": 0.118, "mean_absolute_difference_as_percent_of_the_mean_size": 11.0, "mean_absolute_difference_in_changes_between_members_as_percent_of_their_mean_size": 24.8}, "RPBE against r²SCAN+rVV10": {"on_each_member's_sign": {"agree": 0, "disagree": 3, "too_close_to_tell": 1}, "on_each_pair's_order": {"agree": 4, "disagree": 2}, "mean_difference": 1.72, "mean_absolute_difference_as_percent_of_the_mean_size": 160.3, "mean_absolute_difference_in_changes_between_members_as_percent_of_their_mean_size": 174.8}, "ωB97M-V on a cluster against r²SCAN+rVV10": {"on_each_member's_sign": {"agree": 3, "disagree": 0}, "on_each_pair's_order": {"agree": 3, "disagree": 0}, "mean_difference": 0.00333, "mean_absolute_difference_as_percent_of_the_mean_size": 6.4, "mean_absolute_difference_in_changes_between_members_as_percent_of_their_mean_size": 23.4}}}, {"quantity": "the reaction energy, in eV", "methods_and_checks": [{"for": ["Si(100)-(2×1), with one H on each dimer atom"], "about": "Plane-wave PAW DFT on slabs in VASP 6.6.1, with no zero-point terms. A learned potential proposed the structures, r²SCAN+rVV10 converged them, and any other method is a single point on those. This sort of step hasn't been checked against measurements. Where 17 of our saddles' energies from the gas were set against experiments, mostly for small molecules on silicon and metals, r²SCAN+rVV10 was off by 0.38 eV on average (70% of their mean size), and too low in 16. On the same structures the error was 0.30 eV (55%) in rev-vdW-DF2, 0.28 eV (51%) in RPBE. These checks, and any counts of repeated searches, are from calculations in our DFT code, another code. On our DFT code's structures for 81 cases, VASP's barriers and energies differed from that code's by a mean 0.016 eV in r²SCAN+rVV10 (1.4% of their mean size), by 0.009 eV or less in HSE06-D3(BJ) and RPBE (under 1%), and by 0.031 eV in rev-vdW-DF2 (3%). In the 38 quickest of 64 cases that were repeated whole, r²SCAN+rVV10's values differed by a median 0.013 eV (1%). But three of those searches ended with another path or site, and had values up to fourfold, or 1.5 eV, apart. RPBE has no dispersion term, so can put a state that dispersion binds, as it does a large adsorbed molecule, far too high. The methods' agreement is therefore also counted without it. A value “on a cluster” is a hybrid's on the slab, corrected to the named method on a cluster that is cut from it, and so isn't independent of that hybrid's."}, {"for": ["hydroxylated α-Al₂O₃(0001), with 15.3 bridging OH per nm²"], "about": "Plane-wave PAW DFT on slabs in VASP 6.6.1, with no zero-point terms. A learned potential proposed the structures, r²SCAN+rVV10 converged them, and any other method is a single point on those. This sort of step missed our check against measurements. Against 4 measured apparent activation energies, of silanes with silica's OH and of water with Al–CH₃, with zero-point terms added, r²SCAN+rVV10 was off by 0.27 eV on average (31% of their mean size), and too low in 2. On the same structures the error was 0.26 eV (30%) in HSE06-D3(BJ), 0.28 eV (33%) in rev-vdW-DF2, 0.48 eV (56%) in RPBE. Of 5 differences over 0.3 eV between those cases, r²SCAN+rVV10 had the right sign in 3, and was off by 0.45 eV (55%) on average. One reference was measured in supercritical CO₂, and one is our slope through two measured rates. No barrier of a metal precursor, or on a nitride, was checked. As a rough test of energies, one molecule's ligand exchanges in r²SCAN+rVV10 released this share of a whole cycle's measured heat, which includes the film's condensation: 72% for Al₂O₃. These checks, and any counts of repeated searches, are from calculations in our DFT code, another code. On our DFT code's structures for 81 cases, VASP's barriers and energies differed from that code's by a mean 0.016 eV in r²SCAN+rVV10 (1.4% of their mean size), by 0.009 eV or less in HSE06-D3(BJ) and RPBE (under 1%), and by 0.031 eV in rev-vdW-DF2 (3%). In the 38 quickest of 64 cases that were repeated whole, r²SCAN+rVV10's values differed by a median 0.013 eV (1%). But three of those searches ended with another path or site, and had values up to fourfold, or 1.5 eV, apart. RPBE has no dispersion term, so can put a state that dispersion binds, as it does a large adsorbed molecule, far too high. The methods' agreement is therefore also counted without it."}, {"for": ["α-cristobalite SiO₂(101) with 4.9 single silanols per nm²", "β-Si₃N₄(0001) with 6.0 NH₂ and 6.0 NH per nm²"], "about": "Plane-wave PAW DFT on slabs in VASP 6.6.1, with no zero-point terms. A learned potential proposed the structures, r²SCAN+rVV10 converged them, and any other method is a single point on those. This sort of step missed our check against measurements. Against 4 measured apparent activation energies, of silanes with silica's OH and of water with Al–CH₃, with zero-point terms added, r²SCAN+rVV10 was off by 0.27 eV on average (31% of their mean size), and too low in 2. On the same structures the error was 0.26 eV (30%) in HSE06-D3(BJ), 0.28 eV (33%) in rev-vdW-DF2, 0.48 eV (56%) in RPBE. Of 5 differences over 0.3 eV between those cases, r²SCAN+rVV10 had the right sign in 3, and was off by 0.45 eV (55%) on average. One reference was measured in supercritical CO₂, and one is our slope through two measured rates. No barrier of a metal precursor, or on a nitride, was checked. As a rough test of energies, one molecule's ligand exchanges in r²SCAN+rVV10 released this share of a whole cycle's measured heat, which includes the film's condensation: 72% for Al₂O₃. These checks, and any counts of repeated searches, are from calculations in our DFT code, another code. On our DFT code's structures for 81 cases, VASP's barriers and energies differed from that code's by a mean 0.016 eV in r²SCAN+rVV10 (1.4% of their mean size), by 0.009 eV or less in HSE06-D3(BJ) and RPBE (under 1%), and by 0.031 eV in rev-vdW-DF2 (3%). In the 38 quickest of 64 cases that were repeated whole, r²SCAN+rVV10's values differed by a median 0.013 eV (1%). But three of those searches ended with another path or site, and had values up to fourfold, or 1.5 eV, apart. RPBE has no dispersion term, so can put a state that dispersion binds, as it does a large adsorbed molecule, far too high. The methods' agreement is therefore also counted without it. A value “on a cluster” is a hybrid's on the slab, corrected to the named method on a cluster that is cut from it, and so isn't independent of that hybrid's."}], "members": [{"member": "Si(100)-(2×1), with one H on each dimer atom", "note": "Its own record lists a doubt.", "r²SCAN+rVV10": -0.51, "HSE06-D3(BJ)": -0.77, "rev-vdW-DF2": -0.64, "RPBE": 0.11}, {"member": "hydroxylated α-Al₂O₃(0001), with 15.3 bridging OH per nm²", "r²SCAN+rVV10": -1.02, "HSE06-D3(BJ)": -1.17, "rev-vdW-DF2": -0.92, "RPBE": 0.27}, {"member": "α-cristobalite SiO₂(101) with 4.9 single silanols per nm²", "note": "In RPBE another of its products lies lower.", "r²SCAN+rVV10": -1.0, "HSE06-D3(BJ)": -1.1, "rev-vdW-DF2": -0.91, "RPBE": -0.02}, {"member": "β-Si₃N₄(0001) with 6.0 NH₂ and 6.0 NH per nm²", "r²SCAN+rVV10": -0.53, "HSE06-D3(BJ)": -0.7, "rev-vdW-DF2": -0.48, "RPBE": 0.31}], "agreement": {"margin": 0.03, "all methods but RPBE": {"on_each_member's_sign": {"agree": 4, "disagree": 0}, "on_each_pair's_order": {"agree": 4, "disagree": 0, "too_close_to_tell": 2}}, "all methods": {"on_each_member's_sign": {"agree": 0, "disagree": 3, "too_close_to_tell": 1}, "on_each_pair's_order": {"agree": 3, "disagree": 2, "too_close_to_tell": 1}}, "HSE06-D3(BJ) against r²SCAN+rVV10": {"on_each_member's_sign": {"agree": 4, "disagree": 0}, "on_each_pair's_order": {"agree": 4, "disagree": 0, "too_close_to_tell": 2}, "mean_difference": -0.17, "mean_absolute_difference_as_percent_of_the_mean_size": 22.2, "mean_absolute_difference_in_changes_between_members_as_percent_of_their_mean_size": 25.0}, "rev-vdW-DF2 against r²SCAN+rVV10": {"on_each_member's_sign": {"agree": 4, "disagree": 0}, "on_each_pair's_order": {"agree": 4, "disagree": 0, "too_close_to_tell": 2}, "mean_difference": 0.0275, "mean_absolute_difference_as_percent_of_the_mean_size": 12.1, "mean_absolute_difference_in_changes_between_members_as_percent_of_their_mean_size": 36.5}, "RPBE against r²SCAN+rVV10": {"on_each_member's_sign": {"agree": 0, "disagree": 3, "too_close_to_tell": 1}, "on_each_pair's_order": {"agree": 3, "disagree": 1, "too_close_to_tell": 2}, "mean_difference": 0.932, "mean_absolute_difference_as_percent_of_the_mean_size": 121.9, "mean_absolute_difference_in_changes_between_members_as_percent_of_their_mean_size": 107.5}}}]}